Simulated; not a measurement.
{"formula": "LaAg", "space_group": "Pm-3m", "property": "optical response and colour of a metal", "method": {"name": "r²SCAN", "program": "dft", "known_error": "In our tests on 21 metals, its reflectance near 633 nm missed the measured one by 4 percentage points in the median, but by 19 to 28 in copper, TiN and AuAl₂, and in an earlier test by 38 in VN."}, "notes": ["The spectrum is that of independent particles, without local fields or spin–orbit coupling. The free electrons' damping isn't calculated, but taken as 0.1 eV. The transitions between bands are smeared by 0.1 eV, and their lifetimes, which would smooth peaks and dips, are left out.", "A reflectance is a flat surface's at normal incidence, and the colour is that of its mirror reflection in daylight. They and ε are means over polarisations. The film is free-standing and has that mean ε, and the sunlight is AM1.5G. The sphere is far smaller than the wavelength, and a value for a range is a mean over photon energy. The dip is the lowest clear local minimum from 390 to 750 nm, and its place is only rough.", "r²SCAN puts the filled d bands of Ag too high, so any transitions from them begin too low, in a true metal by some tenths of an eV. r²SCAN misplaces the f levels of La, so the transitions from or to them are unreliable.", "The lowest plasmon is taken as the first energy at which ε₁ rises through zero with an ε₂ under 2, or under 5 if that zero is sharp. The strongest peak of energy loss can lie far higher. Over 8 eV ε₁ often grazes zero, so the plasmon can be many eV wide, and another zero could have counted. Its energy hasn't been tested against measurement.", "The remaining notes are on the crystal's structure and ground state.", "A real form can lie above another if it is made at high pressure or temperature. DFT can also misrank two forms, as r²SCAN puts rutile above anatase, and hcp Co above bcc."], "caution": "The crystal's structure or ground state is in some doubt; see the notes after the results.", "values": {"unscreened_plasma_energy_of_free_electrons_eV": 5.06, "lowest_plasmon_eV": 10.74, "interband_onset_eV": null, "reflectance_percent": {"450 nm": 44, "550 nm": 54, "633 nm": 50, "650 nm": 52}, "permittivity_at_633_nm": {"ε1": -2.6, "ε2": 12}, "dip_in_reflectance": {"wavelength_nm": 600, "reflectance_percent": 48}, "interband_ε2": {"0.5 eV": 28, "0.75 eV": 26, "1 eV": 21, "1.25 eV": 18, "1.5 eV": 15, "2 eV": 12, "3 eV": 7.0, "5 eV": 4.5}, "plasmonic_quality_−ε1/ε2_at_633_nm": 0.22, "colour_CIELAB": {"L*": 78, "a*": -9, "b*": 8, "C*": 12}, "sunlight_absorbed_by_an_opaque_piece_percent": 42, "daylight_through_a_10_nm_film_percent": 34, "absorption_of_a_small_sphere_in_water_um2_per_um3": {"400 to 700 nm": 27, "700 to 1350 nm": 7.7}, "mean_interband_ε2_from_800_to_2500_nm": 22}, "structure": {"cell": {"a": 3.816}, "sites": [["La", "1a", 0, 0, 0], ["Ag", "1b", 0.5, 0.5, 0.5]], "relaxed_in": "r²SCAN", "starting_structure": "a calculated one from the Materials Project"}, "ground_state": {"method": "r²SCAN", "program": "dft", "energy_above_hull_meV_per_atom": 8, "magnetic_order": "none"}, "notes_on_the_results": {"notes": ["The mean ε₁ first rises through zero at 3.56 eV, but with an ε₂ of 6.3 that is too damped to count as a plasmon. The lowest zero that is sharp, or has little loss, is the plasmon at 10.74 eV.", "Up to 8 eV, the mean ε₂ of the transitions between bands has local peaks of 29 at 0.6 eV, 7.8 at 4.1 eV and 7.3 at 5.4 eV. It is already over 1 at 0.3 eV, the lowest energy that is looked at, so no onset is given. A clear window, in which it stays under 1 just above the plasmon, is looked for only where the plasmon lies under 5 eV.", "Between 0.5 and 5 eV, a small sphere of it in water absorbs with its most prominent peak at 4.69 eV, where its cross-section for each volume is 70 μm² per μm³ and ε is −0.18 + 4.9i. The sphere's plasmon needs ε₁ near −3.5 and a small ε₂.", "The remaining notes are on the crystal's structure and ground state.", "The crystal lies 8 meV per atom above another structure of this formula, one built by analogy with a form of LaAu, in space group Pnma."]}, "run_times": {"this_property": ["r²SCAN single point with independent-particle optics (2 atoms, 1,024 k-points, 28 empty bands): 27 s on 4 vCPUs (AMD EPYC)."]}}